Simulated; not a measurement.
{"formula": "BiThNTe2", "space_group": "P4/nmm", "property": "refractive index and optical absorption", "method": {"name": "r²SCAN+rVV10 by independent particles, moved to HSE06's gap, without excitons, local fields, phonons or spin–orbit coupling", "program": "dft", "known_error": "In our test on PbTe, whose gap spin–orbit coupling nearly closes, this method falsely made it a solar cell of 28% efficiency."}, "notes": ["Local fields would lower the index and the absorption most for light polarised perpendicular to its layers. In our tests on four layered semiconductors, that index less the one within the layers was 0.2 to 0.6 too high, so a large birefringence may be half the real one, and a small one many times too small or of the wrong sign. If p, d or f levels of Bi and Te form a band edge, spin–orbit coupling mixes them, which can shrink the spread between polarisations.", "The onsets share the error of HSE06's gap. In our tests on 56 compounds of Tl, Pb or Bi, HSE06 without spin–orbit coupling missed the measured gap by 0.5 eV on average, and was usually too wide.", "Coordinates of k are in the reciprocal axes of the conventional cell.", "The remaining notes are on the crystal's structure and ground state.", "Without spin–orbit coupling, the gap in r²SCAN+rVV10 of a compound of Pb, Bi or Po can be far wider than the real one, as it is in PbTe and Bi₂Te₃.", "With spin–orbit coupling a gap in r²SCAN+rVV10 is usually too narrow, so it needn't be nearer the real one than the gap without."], "caution": "Some of these results are doubtful; see the notes after them.", "structure": {"origin_choice": 2, "cell": {"a": 4.238, "c": 16.017}, "sites": [["Bi", "2c", 0.25, 0.25, 0.3604], ["Th", "2c", 0.25, 0.25, 0.9315], ["N", "2a", 0.75, 0.25, 0], ["Te", "2c", 0.25, 0.25, 0.1818], ["Te", "2c", 0.25, 0.25, 0.5929]], "relaxed_in": "r²SCAN+rVV10", "starting_structure": "a calculated one from the Alexandria database"}, "values": {"refractive_index_at_long_wavelengths": 4.61, "electronic_permittivity": 21.8, "refractive_index_at_589_nm": 3.0, "refractive_index_at_589_nm_by_polarisation": {"across c": 2.39, "along c": 4.23}, "birefringence_at_long_wavelengths": 1.575, "birefringence_at_589_nm": 1.841, "abbe_number": null, "onset_of_direct_absorption_at_1_per_μm_eV": 0.87, "onset_above_band_gap_eV": 0.22, "onset_of_direct_absorption_at_10_per_μm_eV": 1.09, "direct_absorption_at_589_nm_per_μm": 52, "efficiency_of_an_ideal_solar_cell_0.5_μm_thick_by_direct_absorption_percent": 18.2}, "ground_state": {"method": "r²SCAN+rVV10", "program": "dft", "energy_above_hull_meV_per_atom": 67, "magnetic_order": "none"}, "notes_on_the_results": {"notes": ["Spin–orbit coupling takes much of HSE06's gap, so this spectrum, which lacks it, may be far from the real one.", "Every transition is moved up by 0.15 eV, which makes the least direct gap 0.87 eV, as in HSE06. The band gap in HSE06 is 0.66 eV, and without phonons nothing is absorbed between the two.", "The transition across r²SCAN+rVV10's least direct gap, at a point near k = (0.46, 0, 0.47), is allowed: its Kane energy 2|p|²/m is 5.26 eV, as a mean over polarisations (7.9 across c and 0.00 along c).", "Some polarisation reaches 1 per μm at 0.87 eV, and at 1.08 eV all of them do, a spread of 0.21 eV. By axis, it is first reached at 0.87 eV across c and 1.08 eV along c.", "Up to 8 eV, the mean ε₂, smoothed by 0.1 eV, has a peak of 40 at 1.5 eV.", "Light of 589 nm lies above the direct gap, so the index there is the real part of a complex one, which we haven't tested and which can change fast with the wavelength. The mean index doesn't rise from 656 nm to 486, where it is 3.18 and 3.07, so it has no Abbe number.", "The mean indices, the absorption, its onsets and the efficiency are from n and k averaged over the three principal polarisations, whose permittivities are the eigenvalues of the complex tensor. The electronic permittivity is the mean of those eigenvalues in the static limit, and so needn't be the mean index squared. At 589 nm the three polarisations have indices of 2.39, 2.39 and 4.23, and coefficients 4πk/λ of 72, 72 and 12 per μm. Where the polarisations differ much, a real film or powder can be far from their mean, depending on its grains' size and orientation. Strong transitions at lower photon energies push at least one polarisation's ε₁ near or below zero there. Local fields and those transitions' lifetimes would move and weaken that resonance, so the values at this wavelength are only rough.", "Sunlight (AM1.5G) offers 61.1 mA/cm² above the band gap of 0.66 eV, of which a film 500 nm thick on a mirror, with no reflection at its front, absorbs 52.1 by direct transitions. With only the radiative loss of a perfect absorber with that gap, a film's efficiency would be 18.2%.", "Spin–orbit coupling, which is left out, leaves little or no band gap, and may move the onsets too. A solar cell's efficiency could be far from this one.", "The remaining notes are on the crystal's structure and ground state.", "Spin–orbit coupling takes the ground state's density of states at the Fermi level from 0.00 to 0.05 per eV per atom."]}, "run_times": {"this_property": ["HSE06 single point with band energies (10 atoms, 50 k-points, bands at 7 k-points): 32 s on 16 vCPUs (Intel Xeon).", "r²SCAN+rVV10 single point with independent-particle optics (10 atoms, 144 k-points, 140 bands, k·p interpolation between the k-points): 2.3 min on 4 vCPUs (Intel Xeon).", "r²SCAN+rVV10 single point with independent-particle optics (10 atoms, 144 k-points, 1 k-point for the optics, 41 empty bands): 58 s on 4 vCPUs (Intel Xeon).", "Together these used 22 vCPU-minutes."]}}